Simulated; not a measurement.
{"formula": "Sr2PdCu3Sb4", "space_group": "P-4m2", "property": "orbital make-up of the electronic states", "method": {"name": "r²SCAN, with Löwdin's projections of the states", "program": "our DFT code", "known_error": "In our tests on 61 crystals, our DFT code and VASP agreed within 0.05 eV on a centre and 1 point on a share nine times in ten, but another choice of orbitals often changes a share by 10 to 60% of itself, and typically moves a centre by 0.1 eV, or by 0.3 for an early metal's d and 0.7 for a metal's p."}, "notes": ["Our DFT code projects the states on free atoms' orbitals, made orthogonal by Löwdin's method, and our own script averages over energy, so counts and shares are approximate.", "A shell's centre is the mean energy of the middle 80% of its filled states, over all its element's atoms, and its marks are the means around their 10% and 90% points. Its count includes its share of the bonds, so a formally empty shell has one too.", "Energies are from the Fermi level, and states are counted down to −12 eV, or −17 for Sb 5s and Sb 5p. A shell may have gaps between its marks, so its centre is a mean and needn't be a level. Weight in a distant band can pull a mark far out, and the centre too.", "Densities of states are of both spins, and are converged to about 5%, except beside narrow peaks and in dips. Those at the Fermi level are averaged over about 0.1 eV, so beside a steep edge they take in its tail.", "The rest of the states lies in shells that aren't named, such as most elements' outer s, or in no orbital, as between the atoms. Most metals' empty p shells aren't projected on, so their neighbours' counts and shares take in part of that weight.", "The empty d shell of Sr is projected on for the shares, and not for the counts.", "The d shell of Sr is wide enough to take in part of the neighbours' states, so its weight at the Fermi level can be too high.", "These states are calculated without spin–orbit coupling, which would split Sb 5p."], "structure": {"cell": {"a": 4.618, "c": 10.638}, "sites": [["Sr", "2g", 0, 0.5, 0.2388], ["Pd", "1a", 0, 0, 0], ["Cu", "1b", 0.5, 0.5, 0], ["Cu", "2g", 0, 0.5, 0.6292], ["Sb", "1c", 0.5, 0.5, 0.5], ["Sb", "1d", 0, 0, 0.5], ["Sb", "2g", 0, 0.5, 0.8706]], "relaxed_in": "r²SCAN", "starting_structure": "a calculated one from the Alexandria database"}, "values": {"filled_shells": {"Pd 4d": {"electrons_per_atom": 9.5, "centre_eV": -3.09, "lower_mark_eV": -4.5, "upper_mark_eV": -1.4}, "Cu 3d": {"electrons_per_atom": 9.8, "centre_eV": -3.28, "lower_mark_eV": -4.2, "upper_mark_eV": -2.3}, "Sb 5s": {"electrons_per_atom": 1.7, "centre_eV": -9.64, "lower_mark_eV": -11.3, "upper_mark_eV": -3.9}, "Sb 5p": {"electrons_per_atom": 4.0, "centre_eV": -3.25, "lower_mark_eV": -5.7, "upper_mark_eV": -0.7}}, "states_at_the_fermi_level_per_eV_per_atom": 0.37, "mean_states_per_eV_per_atom_in_ranges_from_the_fermi_level": {"−1.5 to 0 eV": 0.47, "−0.3 to 0 eV": 0.34, "0 to 0.3 eV": 0.38, "0 to 1.5 eV": 0.23}, "shares_at_the_fermi_level_percent": {"Sb 5p": 54, "Sr 4d": 13, "Cu 3d": 11, "Pd 4d": 11, "Sb 5s": 4, "the rest": 8}, "states_at_the_fermi_level_per_eV_per_atom_of_its_element": {"Sr 4d": 0.24, "Pd 4d": 0.39, "Cu 3d": 0.13, "Sb 5s": 0.034, "Sb 5p": 0.49}}, "ground_state": {"method": "r²SCAN", "program": "our DFT code", "energy_above_hull_meV_per_atom": 36, "magnetic_order": "none"}, "notes_on_the_results": {"notes": ["Within 1.5 eV of the Fermi level the density of states, per eV and atom and averaged over about 0.1 eV, is highest (0.58) at −1.35 eV. Within 1.5 eV of the Fermi level it is lowest (0.13) at +1.20 eV."]}, "run_times": {"this_property": ["Our DFT code, r²SCAN single point with density of states, 2 runs (10 atoms, 256 k-points, 1,372-point k-mesh for the density of states): 43 to 48 s each on 16 vCPUs (AMD EPYC).", "Of these, the runs added for the analysis of the shells (methods run: r²SCAN) used 11 vCPU-minutes.", "Of these, the runs added for the analysis of the Fermi level (methods run: r²SCAN) used 13 vCPU-minutes.", "A calculation may also rest on runs that weren't added for it."]}}